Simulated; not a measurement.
{"formula": "ScMgCu2", "space_group": "P6_3/mmc", "property": "relaxed structure and formation energy", "method": {"name": "r²SCAN", "program": "dft", "known_error": "On alloys and other crystals with few anions or none in our tests, it missed measured formation enthalpies by 0.05 eV per atom and volumes by 1.5% on average. Its competing phases and elements may have used any of our builds. Put on one zero, their energies agreed within 0.13 meV per atom in nine of ten, but about one magnetic run in fifty ended in another state."}, "notes": ["A learned potential took the relaxation's first steps, and DFT finished it. No distortion of lower symmetry was looked for, except any that an order of spins or orbitals brings, so the crystal may be unstable against one.", "The hull is built from a list of measured and predicted phases of these elements, in the same method. Most of those were relaxed by a learned potential and then loosely by DFT, which in a few left the potential's cell as it was.", "In our tests the cohesive energies of 22 transition metals missed by 0.4 eV per atom on average, and a compound carries its elements' errors in proportion.", "The states at the Fermi level are averaged over about 0.1 eV.", "The formation energy is relative to hcp Sc (ferromagnetic in r²SCAN, unlike the real metal; the moments lower that metal by about 40 meV per Sc atom), hcp Mg and fcc Cu."], "structure": {"cell": {"a": 4.408, "c": 7.864}, "sites": [["Sc", "2c", "1/3", "2/3", 0.25], ["Mg", "2a", 0, 0, 0], ["Cu", "4f", "1/3", "2/3", 0.5908]], "relaxed_in": "r²SCAN", "before_relaxation": {"source": "a calculated one from the Open Quantum Materials Database", "space_group": "P6_3/mmc", "cell": {"a": 4.407, "c": 7.905}, "sites": [["Sc", "2c", "1/3", "2/3", 0.25], ["Mg", "2a", 0, 0, 0], ["Cu", "4f", "1/3", "2/3", 0.5905]]}}, "values": {"formation_energy_eV_per_atom": -0.181, "energy_above_hull_meV_per_atom": 26, "cohesive_energy_eV_per_atom": 3.56, "band_gap_eV": 0.0, "states_at_fermi_level_per_eV_per_atom": 0.68, "unenhanced_sommerfeld_coefficient_mJ_per_K2_per_mol_of_atoms": 1.6, "density_g_per_cm3": 4.93, "volume_Å3_per_atom": 16.54, "magnetic_order": "none", "dimensions_of_bonding": 3, "is_polar": false, "nearest_neighbours_Å": {"Cu–Cu": 2.5, "Mg–Cu": 2.64, "Sc–Cu": 2.68}, "neighbours": {"Sc": "8 Cu (2 at 2.68 and 6 at 2.84 Å) and 6 Mg at 3.22 Å", "Mg": "6 Cu at 2.64 Å and 6 Sc at 3.22 Å", "Cu": "4 Cu (1 at 2.50 and 3 at 2.92 Å), 3 Mg at 2.64 Å and 4 Sc (1 at 2.68 and 3 at 2.84 Å)"}, "shortest_distances_of_other_pairs_Å": {"Mg–Mg": 3.93}, "lowest_mixture_of_other_formulas": [{"formula": "ScMgCu4", "space_group": "F-43m", "share_of_atoms": 0.5, "formation_energy_eV_per_atom": -0.226, "structure_is_by_analogy": true}, {"formula": "Sc2MgCu2", "space_group": "P4/mbm", "share_of_atoms": 0.357, "formation_energy_eV_per_atom": -0.224, "structure_is_by_analogy": true}, {"formula": "ScMg4Cu", "space_group": "Cmmm", "share_of_atoms": 0.143, "formation_energy_eV_per_atom": -0.1, "structure_is_by_analogy": true}], "energy_above_that_mixture_meV_per_atom": 26}, "notes_on_the_results": {"notes": ["Another structure of this formula, one built by analogy with a form of ScCu₂Zn, in space group Fm-3m, lies 17 meV per atom below the crystal. That structure has a formation energy of −0.198 eV per atom and 16.0 Å³ per atom, and is listed with 4 atoms in its primitive cell. On its own mesh of k-points, that structure's gap is zero in r²SCAN.", "No lower state came from starting with parallel or opposed spins."]}, "run_times": {"relaxation_and_ground_state": ["The learned potential PET-MAD, first guess at the structure, which DFT may not use (8 atoms): 8 s on 4 vCPUs (Intel Xeon).", "r²SCAN single point, 8 runs (8 atoms): from 5 s (320 k-points, light settings) to 22 s (75 k-points, spin-polarised) on 4 vCPUs, summing to 90 s.", "r²SCAN single point, 3 runs (16 atoms, spin-polarised, light settings): from 14 s to 22 s (both of those: 160 k-points) on 16 vCPUs (Intel Xeon), summing to 52 s.", "r²SCAN relaxation (8 atoms, 405 k-points, 4 steps): 12 s on 4 vCPUs (AMD EPYC).", "r²SCAN relaxation (8 atoms, 847 k-points, 4 steps): 12 s on 16 vCPUs (Intel Xeon).", "r²SCAN single point with band energies (8 atoms, 405 k-points, bands at 155 k-points): 14 s on 4 vCPUs (AMD EPYC).", "Together these used 25 vCPU-minutes."]}}